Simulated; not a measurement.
{"formula": "Cs2SrV3F12", "space_group": "C2/m", "property": "band gap", "method": {"name": "HSE06, without phonons or spin–orbit coupling", "program": "dft", "known_error": "In our tests on 44 magnetic insulators of 3d metals, HSE06 missed the measured gap, mostly an edge of absorption, by 0.7 eV on average, and was usually too wide."}, "notes": ["HSE06 can hold up moments and open a false gap in a compound that is really a metal, as many with one d electron or a mixed valence are.", "Coordinates of k are in the reciprocal axes of the conventional cell.", "The remaining notes are on the crystal's structure and ground state.", "r²SCAN+U can choose the wrong magnetic order, or give one to a crystal that really has none.", "With a U, an order of the d orbitals can distort a crystal far more than it really does."], "caution": "The crystal's structure or ground state is in some doubt; see the notes after the results.", "structure": {"cell": {"a": 12.788, "b": 7.5, "c": 7.748, "beta": 126.12}, "sites": [["Cs", "4i", 0.3944, 0, 0.6382], ["Sr", "2a", 0, 0, 0], ["V", "2c", 0, 0, 0.5], ["V", "4e", 0.25, 0.25, 0], ["F", "4i", 0.1002, 0, 0.3725], ["F", "4i", 0.2426, 0, 0.0841], ["F", "8j", 0.1171, 0.2012, 0.7009], ["F", "8j", 0.1165, 0.288, 0.0375]], "relaxed_in": "r²SCAN+U (U = 1 eV on V)", "starting_structure": "a calculated one from the Alexandria database"}, "values": {"band_gap_eV": 1.03, "gap_type": "direct", "valence_top_at": "zone-boundary point k = (1, 0, 0)", "conduction_bottom_at": "zone-boundary point k = (1, 0, 0)", "least_direct_gap_eV": 1.03, "sizes_of_the_largest_moments_within_atomic_spheres_μB": {"V": 2.18}}, "ground_state": {"method": "r²SCAN+U", "program": "dft", "energy_above_hull_meV_per_atom": 11, "band_gap_eV": 0.31, "magnetic_order": "ferromagnetic", "kind_of_order_is_decided_in_this_method": false}, "notes_on_the_results": {"notes": ["Both edges belong to the majority spin.", "The remaining notes are on the crystal's structure and ground state.", "The crystal's relaxation moved far from the starting structure.", "The crystal's relaxation began in space group R-3m with 18 atoms in the primitive cell, and didn't keep that symmetry.", "The magnetic order is undecided, since the lowest states are too close to rank with confidence."]}, "run_times": {"this_property": ["HSE06 single point with band energies (18 atoms, 3×3×3 k-mesh, bands at 6 k-points, spin-polarised): 72 s on 16 vCPUs (Intel Xeon)."]}}